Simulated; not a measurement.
{"material": "A free film of cubic P-43m (the rhombohedral R3m phase before any strain) ZrO2 with (111) faces, 5 layers of cations thick, at -4.5% biaxial strain, bare", "series": ["A free film of cubic P-43m (the rhombohedral R3m phase before any strain) ZrO2 with (111) faces, 5 layers of cations thick, bare. What changes is the strain.", "A free film of a compound in the phase cubic P-43m (the rhombohedral R3m phase before any strain) with (111) faces, 5 layers of cations thick, at -4.5% biaxial strain, bare. What changes is the compound."], "method": "Plane-wave PAW DFT in VASP 6.6.1, with static nuclei and a 600 eV cutoff, on a neutral periodic film of Zr20O40 with 14 Å of vacuum and a dipole correction. It was cut from the crystal's r²SCAN+rVV10 structure (indexed on a cell of 5.104, 5.104 and 5.104 Å at 90.0°, 90.0° and 90.0°), with a face of 6.893 × 6.893 Å at 60.0°. Energies are on a 1×2 k-mesh that is shifted off Γ. Levels are on a 2×2 one with Γ, which can miss a band's edge, and so are HSE06's energies, as differences from r²SCAN+rVV10's. One-shot HSE06 is HSE06's energy and levels on r²SCAN+rVV10's orbitals, without self-consistency. There is no vibrational energy, substrate or electrode. The learned potential PET-MAD, with an electrostatic term of ours, relaxed 461 arrangements of a face on 1 cut between the layers of cations, with the inside held, and then 13 whole films. It also relaxed 1 start made from the forms that like films take at another thickness or strain, in a smaller cell or in a like compound. With steps from PET-MAD, r²SCAN+rVV10 relaxed 5 structures, and this is the lowest that keeps the phase. The others ended -0.74, -0.74, -0.75 and -0.75 eV from it. No larger cell was searched, and no other phase unless this film or a like one fell into it. It was held to the symmetry that it was cut with. The other functionals' values are single points on that structure and on its crystal's. By our own marks, a film keeps its phase if at most a twentieth of its middle layers' bonds break, as few are new, and as vectors they lie within 0.11 Å of the crystal's on average. A bond that moves by over 1.2 Å counts as broken.", "known_errors": ["r²SCAN+rVV10's bare surface energies, as means over Wulff shapes, against 17 measured on oxides, nearly all by calorimetry on powders: 28% off on average (our mark is 25%), and 7 are too large in size; the changes between them are 79% off (mark 50%), and 37 of 49 go the right way. This missed our marks. The measurements disagree too: monoclinic ZrO2 has 3.45 J/m² by its heat of solution (Radha et al., 2009), and 1.93 by that of adsorbing water (Drazin and Castro, 2015).", "r²SCAN+rVV10's shifts of the outer atoms, against 18 from diffraction on TiO2, Al2O3, MgO and ZnO: 64% off on average (our mark is 40%), and 12 are too large in size; 16 of 18 have the right sign. This missed our marks.", "The crystals' ionisation energies in HSE06, one-shot or self-consistent, against 9 from photoemission on oxides and GaN: 7% off on average (our mark is 10%), and 3 are too large in size; the changes between them are 71% off (mark 50%), and 24 of 27 go the right way. This missed our marks.", "A search with twice the effort, from another seed, found a lower form, by over 0.02 J/m², in 0 of 40 bare films that keep their phase. The largest gain was 0.00 J/m², or 0% of their mean surface energy.", "The records give the forms so found, but a film with no such start may have missed as much.", "In PBEsol, Quantum ESPRESSO's energies for each area differ from VASP's by 1.1% on average, in 82 of our bare films.", "On average over the 319 of our bare ZrO2 films that had both, one-shot HSE06 differs from self-consistent HSE06 by 0.2% in the energy for each area, +0.05 eV (+0.6%) in the ionisation energy and +0.12 eV (+2.4%) in the gap."], "thickness_at_the_crystal's_density_nm": 1.59, "r²SCAN+rVV10_phase": "Of the 59 bonds that its middle has as cut, it has broken 0, and it has made 0 new. As vectors they lie 0.03 Å from the crystal's. The coordination there is 7.2. So it keeps its phase, but only while its symmetry is held. Without its symmetry, the lowest film that was found lies 0.75 eV a cell (37 meV per cation) lower in r²SCAN+rVV10, at the same lattice. Of the 59 bonds that that one's middle has as cut, it has broken 6, and it has made 0 new. As vectors they lie 0.36 Å from the crystal's. The coordination there is 6.4. So it has left its phase, as it was cut. Of the compound's crystals that we calculated, each turned and strained to fit, the nearest to its middle is tetragonal (P4₂/nmc), with the atoms a root-mean-square 0.18 Å off, and the next is cubic P-43m (the rhombohedral R3m phase before any strain), at 0.26 Å. That is no close fit.", "energies": {"about": "The film's energy over that of its crystal under the same strain, for the area of its two faces, so it's their mean.", "surface_energy_J_per_m2": {"r²SCAN+rVV10": 1.005, "r²SCAN": 0.774, "PBEsol": 0.753, "LDA": 0.976, "one-shot HSE06": 0.685, "spread_as_percent_of_the_main_value": 32}, "the_compound's_usual_phase": "monoclinic (P2₁/c)", "the_film's_energy_over_that_phase's_crystal_meV_per_cation": {"r²SCAN+rVV10": 457.2, "r²SCAN": 426.1, "PBEsol": 383.0, "LDA": 385.4, "one-shot HSE06": 400.4}, "its_own_crystal's_part_of_that_meV_per_cation": {"r²SCAN+rVV10": 199.1, "r²SCAN": 227.3, "PBEsol": 189.6, "LDA": 134.8, "one-shot HSE06": 224.5}}, "r²SCAN+rVV10_stress": {"about": "The film's stress beyond its crystal's, as the mean of its two faces. It's positive where a face would shrink, and x is along the cell's first axis.", "surface_stress_N_per_m": {"xx": 4.99, "yy": 4.97, "xy": -0.01}, "the_crystal's_own_GPa": {"xx": -10.73, "yy": -10.76, "xy": -0.03}}, "r²SCAN+rVV10_polarisation": {"the_crystal's_bound_charge_by_formal_charges": "0.08 e on each face of the cell (3 μC/cm²), positive on the top"}, "levels_eV": {"the_top's_vacuum_over_the_bottom's": {"r²SCAN+rVV10": 0.36, "r²SCAN": 0.36, "PBEsol": 0.34, "LDA": 0.35}, "about_the_edges": "Against the vacuum beside each face. The film's own edges are its last filled and first empty levels, wherever in the film they lie. The crystal's edges are those of the bulk, placed by the mean potential at the middle layers' cations, so they leave out surface states and confinement.", "the_film's_own_edges": {"r²SCAN+rVV10": {"top": {"ionisation_energy": 7.64, "electron_affinity": 3.24}, "bottom": {"ionisation_energy": 7.27, "electron_affinity": 2.87}, "gap": 4.4}, "one-shot HSE06": {"top": {"ionisation_energy": 8.39, "electron_affinity": 2.73}, "bottom": {"ionisation_energy": 8.03, "electron_affinity": 2.37}, "gap": 5.66}}, "the_crystal's_edges": {"r²SCAN+rVV10": {"top": {"ionisation_energy": 7.82, "electron_affinity": 3.3}, "bottom": {"ionisation_energy": 7.45, "electron_affinity": 2.93}, "gap": 4.52}, "one-shot HSE06": {"top": {"ionisation_energy": 8.55, "electron_affinity": 2.79}, "bottom": {"ionisation_energy": 8.19, "electron_affinity": 2.43}, "gap": 5.76}}}, "r²SCAN+rVV10_structure": {"about": "Coordinations are Hoppe's effective ones, with their weighted bond lengths. An anion's charge is Bader's, with its hydrogens'. A face's anions are those down to 1.2 Å under its outer layer of cations.", "space_group_within_0.05_A": "P3m1", "its_cut_leaves_two_like_faces": false, "the_crystal": {"coordination": 7.1, "bond_A": 2.152, "bader_charge_e": 2.69, "anions": ["1 O on 3 cations at 2.05 Å, -1.31 e", "7 O on 4 cations at 2.21 Å, -1.35 e"]}, "layers_of_cations_from_the_top": {"coordination": [6.6, 7.2, 7.2, 7.2, 6.7], "bond_A": [2.157, 2.152, 2.154, 2.152, 2.168], "bader_charge_e": [2.68, 2.69, 2.69, 2.69, 2.68]}, "spacings_between_them_A": [3.091, 3.159, 3.161, 3.157], "their_changes_from_the_crystal's_percent": [-2.6, -0.4, -0.4, -0.5], "each_face's_anions_and_any_foreign_ones_inside": {"top": ["5 O on 3 cations at 2.15 Å, -1.33 e", "3 O on 4 cations at 2.17 Å, -1.35 e"], "bottom": ["4 O on 3 cations at 2.17 Å, -1.34 e", "4 O on 4 cations at 2.21 Å, -1.35 e"]}, "cell_A": [[6.893, 0.0, 0.0], [3.447, 5.97, 0.0], [0.0, 0.0, 28.4]], "fractional_positions": {"O": "0.0000 0.0000 0.7539; 0.4912 0.4912 0.7499; 0.4912 0.0176 0.7499; 0.0176 0.4912 0.7499; 0.6667 0.6667 0.7004; 0.1557 0.1557 0.6896; 0.1557 0.6886 0.6896; 0.6886 0.1557 0.6896; 0.3333 0.3333 0.6448; 0.8190 0.8190 0.6390; 0.8190 0.3620 0.6390; 0.3620 0.8190 0.6390; 0.0000 0.0000 0.5939; 0.4865 0.4865 0.5800; 0.4865 0.0271 0.5800; 0.0271 0.4865 0.5800; 0.6667 0.6667 0.5338; 0.1508 0.1508 0.5275; 0.1508 0.6985 0.5275; 0.6985 0.1508 0.5275; 0.3333 0.3333 0.4829; 0.8184 0.8184 0.4687; 0.8184 0.3632 0.4687; 0.3632 0.8184 0.4687; 0.0000 0.0000 0.4217; 0.4835 0.4835 0.4164; 0.4835 0.0330 0.4164; 0.0330 0.4835 0.4164; 0.6667 0.6667 0.3733; 0.1527 0.1527 0.3574; 0.1527 0.6946 0.3574; 0.6946 0.1527 0.3574; 0.3333 0.3333 0.3106; 0.8163 0.8163 0.3062; 0.8163 0.3673 0.3062; 0.3673 0.8163 0.3062; 0.0000 0.0000 0.2539; 0.4915 0.4915 0.2461; 0.4915 0.0170 0.2461; 0.0170 0.4915 0.2461", "Zr": "0.3321 0.8340 0.7204; 0.8340 0.3321 0.7204; 0.8340 0.8340 0.7204; 0.3333 0.3333 0.7203; 0.6673 0.1663 0.6132; 0.1663 0.6673 0.6132; 0.1663 0.1663 0.6132; 0.6667 0.6667 0.6066; 0.0027 0.4987 0.5024; 0.4987 0.0027 0.5024; 0.4987 0.4987 0.5024; 0.0000 0.0000 0.4942; 0.3377 0.8312 0.3909; 0.8312 0.3377 0.3909; 0.8312 0.8312 0.3909; 0.3333 0.3333 0.3835; 0.6684 0.1658 0.2816; 0.1658 0.6684 0.2816; 0.1658 0.1658 0.2816; 0.6667 0.6667 0.2668"}}, "run_times": ["a crystal's r²SCAN+rVV10 relaxation in VASP, with steps from PET-MAD, 3 runs (12 atoms): 330 to 1,198 s each on 8 vCPUs (AMD EPYC, Intel Xeon).", "a search of the faces with the learned potential PET-MAD, 2 runs (60 atoms): 279 to 405 s each on 16 vCPUs (AMD EPYC, Intel Xeon).", "a film's r²SCAN+rVV10 relaxation in VASP, with steps from PET-MAD, 8 runs (60 atoms): 728 to 2,276 s each on 16 vCPUs (AMD EPYC, Intel Xeon).", "relaxations with the learned potential PET-MAD (60 atoms): 62 s on 8 vCPUs (AMD EPYC).", "a film's single points in VASP, in r²SCAN+rVV10, r²SCAN, PBEsol and the LDA, with Bader's charges by critic2 (60 atoms): 971 s on 16 vCPUs (AMD EPYC).", "a film's one-shot HSE06 single point in VASP, after one in r²SCAN+rVV10 (60 atoms): 1,655 s on 16 vCPUs (AMD EPYC).", "a crystal's single points in VASP, in r²SCAN+rVV10, r²SCAN, PBEsol and the LDA, with Bader's charges by critic2, 2 runs (12 atoms): 169 to 207 s each on 8 vCPUs (AMD EPYC, Intel Xeon).", "a crystal's one-shot HSE06 single point in VASP, after one in r²SCAN+rVV10, 4 runs (12 atoms): 183 to 274 s each on 8 vCPUs (AMD EPYC, Intel Xeon).", "a crystal's single points in VASP, in r²SCAN+rVV10, r²SCAN, PBEsol and the LDA, with Bader's charges by critic2, 2 runs (12 atoms): 179 to 196 s each on 16 vCPUs (AMD EPYC).", "a crystal's r²SCAN+rVV10 relaxation in VASP, with steps from PET-MAD, 10 runs (12 to 24 atoms): 274 to 1,537 s each on 16 vCPUs (AMD EPYC, Intel Xeon)."]}